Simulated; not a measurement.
{"formula": "CaAgZnCl5", "space_group": "C2/c", "property": "Bader charges", "method": {"name": "r²SCAN+rVV10, with Bader's analysis of the density", "program": "our DFT code", "known_error": "In our tests on over 100 crystals, our DFT code's and VASP's mean charges of an element differed by 0.01 e in the median, and by about 0.3 e at most, in perchlorates, where our DFT code's match a calculation with all the electrons."}, "notes": ["Sites are numbered by element in the order of the structure's list, and are given only where an element's atoms differ by 0.05 e or more.", "A Bader charge is not an oxidation state: in a salt it's usually smaller, and in an alloy it also counts how the atoms share the space.", "Our own script averages the atoms' charges, and gives any maximum of the density on a bond between two like atoms of a non-metal or metalloid to those atoms.", "The remaining notes are on the crystal's structure and ground state.", "r²SCAN+rVV10 puts Cu's and Ag's filled d levels too high, so such a compound's gap is typically 1 to 2 eV too narrow, and can close."], "values": {"mean_charges_e": {"Ag": 0.65, "Ca": 1.61, "Zn": 1.18, "Cl": -0.69}, "charges_of_unlike_sites_e": {"Cl1": -0.73, "Cl2": -0.69, "Cl3": -0.67}, "mean_basin_volumes_Å3": {"Ag": 23.0, "Ca": 13.3, "Zn": 12.5, "Cl": 31.4}}, "structure": {"cell": {"a": 8.799, "b": 10.885, "c": 9.49, "beta": 115.19}, "sites": [["Ag", "4e", 0, 0.3502, 0.25], ["Ca", "4a", 0, 0, 0], ["Zn", "4e", 0, 0.6724, 0.25], ["Cl", "4e", 0, 0.1147, 0.25], ["Cl", "8f", 0.1429, 0.2095, 0.6542], ["Cl", "8f", 0.1658, 0.4589, 0.9403]], "relaxed_in": "r²SCAN+rVV10", "starting_structure": "a calculated one from the Alexandria database"}, "ground_state": {"method": "r²SCAN+rVV10", "program": "our DFT code", "energy_above_hull_meV_per_atom": 53, "magnetic_order": "none"}, "run_times": {"this_property": ["Our DFT code, r²SCAN+rVV10 single point with Bader charges (16 atoms, 96 k-points): 19 s on 16 vCPUs (Intel Xeon)."]}}